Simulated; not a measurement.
{"formula": "Sr2Zn3O5", "space_group": "Immm", "property": "electric field gradients and quadrupole couplings", "method": {"name": "r²SCAN", "program": "dft", "known_error": "In our tests on 74 crystals, 83 quadrupole couplings of various elements lay typically 10% from the measured ones, and within 25% four times in five, though small ones can be far off."}, "notes": ["The gradients are for atoms at rest. Vzz is the tensor's principal value of largest size. A coupling is the size of eQVzz/h, for the isotope's tabulated quadrupole moment Q (Stone, IAEA, INDC(NDS)-0833, 2021). A site's number counts its element's sites in the structure's order.", "The remaining notes are on the crystal's structure and ground state.", "The gap of an oxide of Zn, Cd, In or tetravalent Sn in r²SCAN is often half the real one."], "caution": "Some of these results are doubtful; see the notes after them.", "structure": {"cell": {"a": 3.361, "b": 4.2, "c": 18.297}, "sites": [["Sr", "4i", 0, 0, 0.3932], ["Zn", "2a", 0, 0, 0], ["Zn", "4i", 0, 0, 0.2146], ["O", "2d", 0.5, 0, 0.5], ["O", "4i", 0, 0, 0.1061], ["O", "4j", 0.5, 0, 0.2777]], "relaxed_in": "r²SCAN", "starting_structure": "a calculated one from the Open Quantum Materials Database"}, "values": {"sites": {"Sr": {"Vzz_1e21_V_per_m2": -2.49, "asymmetry": 0.28, "isotope": "87Sr", "quadrupole_coupling_size_MHz": 18.3, "highest_NQR_line_MHz": 3.04}, "Zn1": {"Vzz_1e21_V_per_m2": 19.0, "asymmetry": 0.3, "Vzz_axis": "along a", "isotope": "67Zn", "quadrupole_coupling_size_MHz": 56.2, "highest_NQR_line_MHz": 16.6}, "Zn2": {"Vzz_1e21_V_per_m2": 2.11, "asymmetry": 0.11, "Vzz_axis": "along a", "isotope": "67Zn", "quadrupole_coupling_size_MHz": 6.23, "highest_NQR_line_MHz": 1.87}, "O1": {"Vzz_1e21_V_per_m2": 6.7, "asymmetry": 0.83, "isotope": "17O", "quadrupole_coupling_size_MHz": 4.14, "highest_NQR_line_MHz": 1.13}, "O2": {"Vzz_1e21_V_per_m2": 7.96, "asymmetry": 0.55, "isotope": "17O", "quadrupole_coupling_size_MHz": 4.93, "highest_NQR_line_MHz": 1.4}, "O3": {"Vzz_1e21_V_per_m2": -1.44, "asymmetry": 0.18, "isotope": "17O", "quadrupole_coupling_size_MHz": 0.894, "highest_NQR_line_MHz": 0.267}}}, "ground_state": {"method": "r²SCAN", "program": "dft", "energy_above_hull_meV_per_atom": 82, "magnetic_order": "none"}, "notes_on_the_results": {"notes": ["Where the asymmetry is near 1, Vzz's sign and axis say little."]}, "run_times": {"this_property": ["r²SCAN single point with electric field gradients (10 atoms, 288 k-points): 10 s on 4 vCPUs (AMD EPYC)."]}}